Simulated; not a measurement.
{"formula": "Na2AcTcN4", "space_group": "Pmn2_1", "property": "orbital make-up of the electronic states", "method": {"name": "r²SCAN, with Löwdin's projections of the states", "program": "our DFT code", "known_error": "In our tests on 61 crystals, our DFT code and VASP agreed within 0.05 eV on a centre and 1 point on a share nine times in ten, but another choice of orbitals often changes a share by 10 to 60% of itself, and typically moves a centre by 0.1 eV, or by 0.3 for an early metal's d and 0.7 for a metal's p."}, "notes": ["Our DFT code projects the states on free atoms' orbitals, made orthogonal by Löwdin's method, and our own script averages over energy, so counts and shares are approximate.", "A shell's centre is the mean energy of the middle 80% of its filled states, over all its element's atoms, and its marks are the means around their 10% and 90% points. Its count includes its share of the bonds, so a formally empty shell has one too.", "What a shell has below the lowest energy that is counted, as in the 2s bands of N, O and F, is left out, so its count can be short.", "Energies are from the valence-band top, and states are counted down to −12 eV. A shell may have gaps between its marks, so its centre is a mean and needn't be a level. Weight in a distant band can pull a mark far out, and the centre too.", "The shares of the highest filled and the lowest empty state are means over any states that are degenerate with them. Those within 0.3 eV can differ, since a flatter band nearby can outweigh that state.", "The rest of the states lies in shells that aren't named, such as most elements' outer s, or in no orbital, as between the atoms. Most metals' empty p shells aren't projected on, so their neighbours' counts and shares take in part of that weight.", "The d shell of Ac is wide enough to take in part of the neighbours' states, so its weight in the filled states can be too high.", "The f shell of Ac is empty in the free atom, so its count is mixed in from other states, and its weight in the filled states depends much on the projection.", "The values leave out spin–orbit coupling.", "The remaining notes are on the crystal's structure and ground state.", "The gap in r²SCAN is typically 20 to 30% too narrow, by our tests."], "structure": {"cell": {"a": 7.191, "b": 6.756, "c": 5.727}, "sites": [["Na", "4b", 0.2392, 0.1395, 0], ["Ac", "2a", 0, 0.3901, 0.4909], ["Tc", "2a", 0, 0.6894, 0.0172], ["N", "2a", 0, 0.4217, 0.9733], ["N", "2a", 0, 0.7189, 0.3275], ["N", "4b", 0.2093, 0.7986, 0.9005]], "relaxed_in": "r²SCAN", "starting_structure": "a calculated one from the Alexandria database"}, "values": {"filled_shells": {"Ac 6d": {"electrons_per_atom": 1.4, "centre_eV": -2.32, "lower_mark_eV": -4.9, "upper_mark_eV": -0.6}, "Ac 5f": {"electrons_per_atom": 0.4, "centre_eV": -1.77, "lower_mark_eV": -4.1, "upper_mark_eV": -0.4}, "Tc 4d": {"electrons_per_atom": 4.6, "centre_eV": -4.04, "lower_mark_eV": -4.7, "upper_mark_eV": -3.7}, "N 2p": {"electrons_per_atom": 4.0, "centre_eV": -1.91, "lower_mark_eV": -4.2, "upper_mark_eV": -0.3}}, "shares_within_0.3_eV_of_the_valence_band_top_percent": {"N 2p": 92, "Ac 6d": 2, "Ac 5f": 2, "the rest": 4}, "shares_within_0.3_eV_of_the_conduction_band_bottom_percent": {"Tc 4d": 42, "N 2p": 29, "Ac 6d": 14, "Ac 5f": 2, "the rest": 13}, "shares_of_the_highest_filled_state_percent": {"N 2p": 95, "Ac 6d": 1, "Tc 4d": 1, "Ac 5f": 1, "the rest": 3}, "shares_of_the_lowest_empty_state_percent": {"Tc 4d": 43, "N 2p": 27, "Ac 6d": 12, "Ac 5f": 2, "the rest": 16}}, "ground_state": {"method": "r²SCAN", "program": "our DFT code", "energy_above_hull_meV_per_atom": 5, "magnetic_order": "none"}, "run_times": {"this_property": ["Our DFT code, r²SCAN single point with density of states (16 atoms, 80 k-points, 640-point k-mesh for the density of states): 1.8 min on 16 vCPUs (Intel Xeon)."]}}